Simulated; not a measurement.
{"formula": "SrTiO3", "space_group": "Pm-3m", "property": "a dopant's or impurity's charge states, levels and formation energy", "of": {"defect": "Nb on Ti's site"}, "series": ["Guests on Ti's site in SrTiO3 (Pm-3m)", "Nb on Ti's site in different crystals"], "results": {"r²SCAN": {"method": {"name": "r²SCAN supercell at one k-point, searched from several starting structures in PBEsol, corrected for its size, and set against HSE06's band edges, with the energies of the states that are stable or nearly so from a larger supercell of 130 atoms", "program": "VASP 6.6.1 for the supercells and the alignment of the band edges, and our DFT code for the host's permittivities, gap in HSE06 and competing phases, with our own scripts for the search, the relaxations and the size correction", "known_error": "As it's run here, against 33 measured levels of 4d and 5d metals on a site (21 in Si or Ge), this method was 0.18 eV off on average, or 14% of the gap (35% at worst), and mostly too high, where guessing mid-gap is 26% off. Any that it didn't find in the gap (5) count as at its edge. That passed our mark. As it's run here, 16 levels of single donors were 0.12 eV from measured ones on average, or 39% of their mean depth. It gave no value for 4 more, which may be the harder ones. The tests of the method as it's run here weren't blind: the calculation, and our rules for which values count, were refined after results on those cases had been seen, though nothing was fitted to them. With earlier builds and no larger supercell, a blind test missed our pass mark on 20 donors, whose depths were 0.15 eV from measured ones on average (75% of the mean depth). Formation energies were checked only for 8 interstitial 3d metals in Si, and were 0.43 eV (16%) from measured ones on average, and mostly too low.", "formation_energies": "They are VASP's, all raised by 0.11 eV, which is our DFT code's difference from it on single points at a charge of +1, each with its own elements. That is because VASP's PAW files here are lighter."}, "values": {"host_band_gap_in_HSE06_eV": 3.33, "stable_charges": [1, 0], "further_charges_may_be_stable": true, "transition_levels": [{"charges": "+1/0", "rests_on": "a hydrogen-like model with r²SCAN's band mass", "above_valence_band_eV": 3.33, "below_conduction_band_eV": 0.0, "kind": "shallow donor"}], "formation_energy_with_fermi_level_at_valence_band_top_eV": {"+1": -3.2, "0": 0.13}, "formation_energy_with_fermi_level_in_mid_gap_eV": -1.53, "growth_for_these_energies": {"favours_the_defect": "most", "chemical_potentials_from_elements_at_0_K_eV": {"Nb": 0.0, "Ti": -1.53}, "in_equilibrium_with": ["solid Sr₃Ti₂NbO₉ from Alexandria"]}}, "bader_charges": {"method": "Bader's partition of r²SCAN's density in our DFT code, on VASP's structures and spins, in units of e. They are usually much smaller than formal charges.", "by_the_cell's_charge": {"+1": {"guest": 2.86, "atom_that_it_replaces": 2.34, "nearest_neighbours": [{"element": "O", "count": 6, "mean_charge": -1.32, "in_the_perfect_crystal": -1.32}]}}}, "second_code": {"method": "Our DFT code repeated the stable states in r²SCAN as single points on VASP's structures and spins, with its own PAW files and its own energies of the elements. It then searched each for a lower electronic state, with the spin free and the atoms held. The structures, the band edges, any change in a larger supercell and any hydrogen-like estimate are taken from the first calculation, so those aren't checked.", "formation_energy_from_the_elements_in_mid_gap": {"VASP_eV": -0.11, "dft_eV": 0.0, "difference_as_percent": 97.3}, "search_by_charge": {"+1": "It found no state more than 0.05 eV lower."}}}, "HSE06": {"method": {"name": "HSE06 supercell at one k-point, with the atoms relaxed from where r²SCAN left them after a search in PBEsol, and corrected for its size, with r²SCAN's changes of energy in a larger supercell of 130 atoms", "program": "Our DFT code, after the semilocal runs in VASP 6.6.1, with our own scripts for the search, the relaxations and the size correction", "known_error": "As it's run here, against 33 measured levels of 4d and 5d metals on a site (21 in Si or Ge), this method was 0.12 eV off on average, or 10% of the gap (32% at worst), and mostly too high, where guessing mid-gap is 26% off. Any that it didn't find in the gap (6) count as at its edge. That passed our mark. As it's run here, 19 levels of single donors were 0.10 eV from measured ones on average, or 32% of their mean depth. It gave no value for 1 more, which may be the harder ones. The tests of the method as it's run here weren't blind: the calculation, and our rules for which values count, were refined after results on those cases had been seen, though nothing was fitted to them. With an earlier build of VASP, no larger supercell and the atoms held, a blind test missed our pass mark on 20 donors, whose depths were 0.13 eV from measured ones on average (59% of the mean depth)."}, "values": {"host_band_gap_eV": 3.33, "stable_charges": [1, 0], "further_charges_may_be_stable": true, "transition_levels": [{"charges": "+1/0", "rests_on": "a hydrogen-like model with r²SCAN's band mass", "above_valence_band_eV": 3.33, "below_conduction_band_eV": 0.0, "kind": "shallow donor"}]}}, "DD-RSH-CAM": {"method": {"name": "DD-RSH-CAM supercell at one k-point, with the atoms relaxed from where r²SCAN left them after a search in PBEsol, and corrected for its size, with r²SCAN's changes of energy in a larger supercell of 130 atoms", "program": "Our DFT code, after the semilocal runs in VASP 6.6.1, with our own scripts for the search, the relaxations and the size correction", "known_error": "As it's run here, against 31 measured levels of 4d and 5d metals on a site (21 in Si or Ge), this method was 0.17 eV off on average, or 13% of the gap (32% at worst), and mostly too high, where guessing mid-gap is 25% off. Any that it didn't find in the gap (6) count as at its edge. That passed our mark. It gave no value for 2 more. As it's run here, 20 levels of single donors were 0.15 eV from measured ones on average, or 50% of their mean depth, and mostly too deep. The tests of the method as it's run here weren't blind: the calculation, and our rules for which values count, were refined after results on those cases had been seen, though nothing was fitted to them. With an earlier build of VASP, no larger supercell and the atoms held, a blind test missed our pass mark on 17 donors, whose depths were 0.19 eV from measured ones on average (79% of the mean depth)."}, "values": {"stable_charges": null, "transition_levels": null}}}, "agreement": "The functionals r²SCAN and HSE06 agree that this defect can turn positive (a donor level), and that it is stable at a charge of +1 and 0. A level counts here however deep it is, and needn't dope the crystal. Further charges may be stable in each. The defect has no settled list of charges in DD-RSH-CAM. The one level that can be compared is (+1/0): r²SCAN and HSE06 make it shallow by the same hydrogen-like model, and differ by under 1% of the gap. Levels that aren't settled in DD-RSH-CAM are left out of this comparison, and may differ more. These results aren't independent: the hybrids start from r²SCAN's structures and spins, or from each other's, and try no other charge, and r²SCAN takes HSE06's band edges.", "formation_energy_from_the_elements_in_mid_gap": {"about": "The guest comes from its element at 0 K, and any atom that it replaces returns to its own, so no compound limits their chemical potentials. The Fermi level is in the middle of HSE06's gap, and each method has its own lowest charge there. The elements have r²SCAN's structures and magnetic orders in each method, but for weak moments and moves worth under 0.05 eV, and any change that r²SCAN found in a larger supercell is added in each. Unless it's noted otherwise, the r²SCAN and rev-vdW-DF2 values are VASP's, shifted by our DFT code's difference from it on single points in r²SCAN. The HSE06 value comes from the same code and supercells as its levels, with no dispersion forces. The rev-vdW-DF2 value comes from single points in VASP on r²SCAN's structures and spins, at each charge within 0.5 eV of the lowest in r²SCAN. HSE06's and rev-vdW-DF2's formation energies haven't been checked against measurements. HSE06's value rests on elemental Nb and Ti, and a hybrid is poorly suited to a metal with partly filled d bands.", "r²SCAN": {"program": "VASP, shifted towards our DFT code", "charge": 1, "energy_eV": 0.0}, "HSE06": {"program": "our DFT code", "charge": 1, "energy_eV": -0.08, "by_charge_with_fermi_level_at_valence_band_top_eV": {"+1": -1.74}}, "rev-vdW-DF2": {"program": "VASP, shifted towards our DFT code", "charge": 1, "energy_eV": 0.09}, "agreement": {"on_the_sign": "too near zero to tell", "spread_eV": 0.17}}, "explaining_quantities": {"about": "These are for the first supercell, and the charges that came out stable, except those whose energy is only an estimate. Each functional relaxes from the last one's structure, and stops once it's predicted to gain under 8 meV more (16 in r²SCAN, after its first step), so distances may be a few hundredths of an Å off its own minimum, or still the last one's. One k-point can split bonds that should be equal, by as much as 6% for a soft centre in a narrow gap, and so a splitting of that size doesn't show a real distortion. A guest's move off its site may be false too. Orbitals are Kohn–Sham ones at the supercell's one k-point, which misses the band edges, and count from that functional's own valence-band top with no correction for the cell's charge, so they aren't transition levels. The nearest atoms needn't all be bonded.", "host_band_edges_on_r²SCAN's_structure_with_the_mean_potentials_aligned": {"r²SCAN": {"valence_band_top_eV": 0.0, "conduction_band_bottom_eV": 2.24}, "HSE06": {"valence_band_top_eV": -0.7, "conduction_band_bottom_eV": 2.63}}, "r²SCAN": {"moments_and_shares": "within VASP's atomic spheres", "nearest_atoms_of_the_replaced_atom_Å": {"O": [1.95, 1.95, 1.95, 1.95, 1.95, 1.95]}, "by_charge": {"+1": {"no_atom_moved_in_this_functional": true, "nearest_atoms_Å": {"O": [1.96, 1.96, 1.96, 1.97, 1.97, 1.97]}, "guest_off_its_site_Å": 0.0, "largest_move_of_a_host_atom_Å": 0.05, "the_cell's_moment_μB": 0, "highest_filled_orbital": {"eV": -0.19, "percent_on_the_guest": 0}, "lowest_empty_orbital": {"eV": 2.62, "percent_on_the_guest": 5}}}}, "HSE06": {"moments_and_shares": "Hirshfeld's and Voronoi's, in our DFT code", "nearest_atoms_of_the_replaced_atom_Å": {"O": [1.95, 1.95, 1.95, 1.95, 1.95, 1.95]}, "by_charge": {"+1": {"nearest_atoms_Å": {"O": [1.96, 1.96, 1.96, 1.96, 1.96, 1.96]}, "guest_off_its_site_Å": 0.0, "largest_move_of_a_host_atom_Å": 0.05, "the_cell's_moment_μB": 0, "highest_filled_orbital": {"eV": -0.17, "percent_on_the_guest": 0}, "lowest_empty_orbital": {"eV": 3.77, "percent_on_the_guest": 4}}}}, "DD-RSH-CAM": {"moments_and_shares": "Hirshfeld's and Voronoi's, in our DFT code", "nearest_atoms_of_the_replaced_atom_Å": {"O": [1.95, 1.95, 1.95, 1.95, 1.95, 1.95]}, "by_charge": {"+1": {"is_settled": false, "nearest_atoms_Å": {"O": [1.96, 1.96, 1.96, 1.96, 1.96, 1.96]}, "guest_off_its_site_Å": 0.0, "largest_move_of_a_host_atom_Å": 0.05, "the_cell's_moment_μB": 0, "highest_filled_orbital": {"eV": -0.19, "percent_on_the_guest": 0}, "lowest_empty_orbital": {"eV": 4.67, "percent_on_the_guest": 7}}, "0": {"is_settled": false, "nearest_atoms_Å": {"O": [1.96, 1.96, 1.96, 1.96, 1.96, 1.96]}, "guest_off_its_site_Å": 0.0, "largest_move_of_a_host_atom_Å": 0.05, "the_cell's_moment_μB": 1, "moment_on_the_guest_μB": 0.12, "highest_filled_orbital": {"eV": 3.73, "percent_on_the_guest": 8}, "lowest_empty_orbital": {"eV": 4.8, "percent_on_the_guest": 8}}}}}, "structure": {"host": {"relaxed_in": "r²SCAN", "relaxed_by": "our DFT code", "cell": {"a": 3.907}, "sites": [["Sr", "1a", 0, 0, 0], ["Ti", "1b", 0.5, 0.5, 0.5], ["O", "3c", 0, 0.5, 0.5]], "starting_structure": "a measured one from the Crystallography Open Database"}, "defect_in_r²SCAN": {"supercell_vectors_Å": [[3.907, 7.813, 3.907], [3.907, 3.907, -7.813], [-3.907, 7.813, -3.907]], "the_16_nearest_atoms_from_the_guest_by_charge_Å": {"+1": [["O", -1.96, 0.0, -0.01], ["O", 0.01, -1.96, 0.0], ["O", 0.0, 0.0, 1.96], ["O", 0.0, 0.0, -1.97], ["O", 1.97, 0.01, 0.01], ["O", 0.0, 1.97, 0.0], ["Sr", -1.98, -1.97, -1.98], ["Sr", -1.98, 1.98, -1.98], ["Sr", 1.98, -1.98, 1.98], ["Sr", 1.98, 1.97, 1.98], ["Sr", 1.98, -1.98, -1.98], ["Sr", -1.98, 1.97, 1.98], ["Sr", 1.98, 1.98, -1.98], ["Sr", -1.98, -1.98, 1.98], ["Ti", -0.01, 3.94, -0.01], ["Ti", 0.01, -3.94, 0.01]]}}}, "notes": {"on all the methods": ["The perfect crystal gains by a distortion that a defect or a carrier set off in another calculation, so it is probably unstable at 0 K. These numbers count from the undistorted form, and a state whose cell has taken up that distortion comes out too low.", "Charges from +1 to −1 were calculated, in a supercell of 60 atoms whose images lie 9.6 Å apart. There, at one mean-value k-point, away from Γ, VASP relaxed 21 defect structures with PBEsol, and then, with r²SCAN, the best at each charge that the defect held. A relaxation stops, often at its first step in the second functional, once it is predicted to gain under 4 meV more in the first or 8 meV in the second (16 after its first step), and that gain is counted. One that runs out of steps may have up to 50 meV left. The size correction (after Kumagai and Oba) uses a static permittivity taken as over 200. In our DFT code's perturbation theory with r²SCAN a polar vibration is imaginary, at 91i cm⁻¹, so the crystal has no static permittivity of its own, and that vibration is taken as real and very soft. Of the structures in PBEsol, 12 began from random distortions, at a charge of +1. Where PBEsol left other forms near the best there, the lowest few were relaxed in r²SCAN too. That stage found no clearly lower state that is counted. Since the first supercell's size can decide between close structures, one more of them, at a charge of +1, was relaxed in r²SCAN in a larger one too. No clearly lower state came of that.", "Every value leaves out spin–orbit coupling, which in r²SCAN narrows the host's gap by 0.02 eV (1%).", "The host was relaxed with its symmetry kept. On a coarser k-mesh that both codes took, VASP's gap with the supercell's PAW files differs from our DFT code's in HSE06 by −0.077 eV (−2.3%), and in DD-RSH-CAM by −0.089 eV (−2.1%). The conduction-band bottom is set by our DFT code's gap, so depths below it from VASP's cells would change by as much against VASP's own.", "DD-RSH-CAM's share of exact exchange comes from the electronic permittivity in r²SCAN, and wasn't made self-consistent. Fitted to the screening in the random-phase approximation on r²SCAN's bands, its inverse range is 1.43 Å⁻¹.", "The search can still miss a lower structure. In 91 settled defects of a random sample, twelve further random starting structures at each charge that they held lowered the least energy at some Fermi level by over 0.1 eV in 11, in r²SCAN's first supercell. The median of those falls was 0.4 eV (17% of the gap), and the largest 1.9 eV. Counting unstable charges too, 27 of 424 states fell by over 0.1 eV. This record's values include no such further random structures.", "To scale any error here, 0.1 eV is 3% of this crystal's gap in HSE06. The tests and other runs of ours that the methods' notes cite mostly used earlier builds of the programs."], "on r²SCAN": ["Aligned by the mean electrostatic potential, HSE06's valence-band top lies 0.70 eV below r²SCAN's, and its conduction-band bottom 0.39 eV above r²SCAN's, whose gap is 2.24 eV with the supercell's settings. Unless it is said below, a deep level stays put while those edges move, so its depth changes by that edge's shift.", "With r²SCAN, VASP also relaxed the states that are stable or nearly so in a larger supercell, of 130 atoms whose images lie 12.4 Å apart, and corrected them likewise. That changed their energies by +0.01 eV at +1. The results include those changes, while the structures are the first cell's. Any other charge takes the change of the nearest one that was repeated. Counting from the valence-band top, the first cell alone gave (+1/0) shallow, under 0.01 eV from the conduction-band bottom by a hydrogen-like model.", "The level (+1/0) is shallow: no deeper state of its electron was found by a search that began in PBEsol, and a hydrogen-like model with a calculated band mass of 0.89 free-electron masses binds it by under 0.01 eV.", "At a charge of +1, it has 6 O at 1.97 Å, where Ti had 6 O at 1.95 Å.", "Where Nb has a partly filled d or f shell, its levels are less sure, since r²SCAN misplaces such a shell. At a charge of −1 the extra electrons spread widely from each of the search's usual starting structures that settled in PBEsol, whose conduction band lies too low. So three distorted starting structures were relaxed again at a k-point where that band lies 0.10 eV higher. None gave a settled structure with those electrons localised in the gap. A DX centre isn't ruled out.", "O₂ is taken as no richer than at 1000 K and 1 bar, and all else is at 0 K. With the Fermi level less than 3.20 eV above the valence-band top its energy is below zero, so it would form until it had pushed the Fermi level back.", "In such a compound of Ti, HSE06's gap may be too wide as well as too narrow, and the levels' depths err with it. The edges' error also passes into the formation energies of charged states, and of those with a shallow or localised carrier.", "The chemical potentials rest on energies at 0 K in r²SCAN, by our DFT code, of the elements, the host and any competing phases, each relaxed within its symmetry and searched for lower magnetic states in small cells. Those phases were picked from lists of known and predicted crystals by earlier calculations and learned potentials' estimates, so one may have been missed. Unmeasured cells that seem to be only the host with a little of the guest weren't counted.", "The formation energy depends only on the difference between the two chemical potentials, and other pairs may give the same.", "The potentials depend on a compound of which our lists have no measured structure. If it isn't really so stable, the defect would usually cost less.", "Only the nearest neighbours are listed, so longer bonds may be left out."], "on HSE06": ["Our DFT code then relaxed the perfect cell and two of the defect's structures in HSE06, on the same lattice. The perfect cell's atoms hardly moved. The valence-band top is the perfect cell's highest level, moved by HSE06's step from its k-point to the true top, and the gap of 3.3 eV is HSE06's by our DFT code.", "At each structure's end our DFT code searched for a lower electronic state, with the net spin free. The atoms were held in that search, so it can miss a state that is lower only once they have moved. For the states that count it found none more than 0.03 eV lower.", "With r²SCAN, VASP also relaxed the states that are stable or nearly so in a larger supercell, of 130 atoms whose images lie 12.4 Å apart, and corrected them likewise. That changed their energies by +0.01 eV at +1. HSE06 wasn't run in that cell, and its energies at those charges are given the same changes. Any other charge takes the change of the nearest one that was repeated.", "As the Fermi level rises through the gap, the defect's charge goes from +1 to 0. (+1/0) is shallow: no deeper state of its electron was found, and a hydrogen-like model with a calculated band mass of 0.89 free-electron masses binds it by under 0.01 eV. No negative state was found to be stable in the gap.", "Counting from the valence-band top, the study from r²SCAN's energies, in the same gap, has (+1/0) shallow, under 0.01 eV from the conduction-band bottom by a hydrogen-like model.", "At a charge of +1, it has 6 O at 1.96 Å, where Ti had 6 O at 1.95 Å.", "In HSE06 some of the charge is in a band at a charge of 0, so that state is left out.", "The defect's own relaxation in HSE06 gained 0.01 eV at +1.", "Where Nb has a partly filled d or f shell, its levels are less sure, since its starting structures and spins come from semilocal functionals, and a hybrid too can misplace such a shell. At a charge of −1 the extra electrons spread widely from each of the search's usual starting structures that settled in PBEsol, whose conduction band lies too low. So three distorted starting structures were relaxed again at a k-point where that band lies 0.10 eV higher. None gave a settled structure with those electrons localised in the gap. A DX centre isn't ruled out.", "These further numbers aren't settled. A state at a charge of 0 isn't counted, since some of the charge is in a band. If it is counted, then by HSE06's own states, at +1 and 0, (+1/0) lies 0.26 eV inside the conduction band. The energy of so spread an electron depends on the cell. At its one k-point, the perfect crystal's lowest empty level lies 0.43 eV above the conduction-band bottom, and the electron gains up to 0.18 eV by exchange with itself.", "A shallow level's depth isn't the hybrid's own, since the model takes the mass and permittivity that the study in r²SCAN used. In such a compound of Ti, HSE06's gap may be too wide as well as too narrow, and the levels' depths err with it.", "Only the nearest neighbours are listed, so longer bonds may be left out."], "on DD-RSH-CAM": ["Our DFT code then relaxed the perfect cell and two of the defect's structures in DD-RSH-CAM, on the same lattice. The perfect cell's atoms hardly moved. The valence-band top is the perfect cell's highest level, moved by DD-RSH-CAM's step from its k-point to the true top, and the gap of 4.3 eV is DD-RSH-CAM's by our DFT code. DD-RSH-CAM's share of exact exchange falls from 100% at short range to 18% at long range, which is the inverse of the crystal's electronic permittivity, and is half way between at 0.3 Å. Where a band edge is made of d levels whose shell isn't full, DD-RSH-CAM's gap can be far too wide: by 1 to 3 eV in the monoxides from MnO to NiO (Liu et al., 2020, J. Phys.: Condens. Matter 32, 015502). In our tests it is 0.7 eV too wide in TiO₂, whose shell is empty, and in LiCoO₂, whose cobalt has no moment, it is 6.5 eV where HSE06 gives 4.2.", "At each structure's end our DFT code searched for a lower electronic state, with the net spin free. The atoms were held in that search, so it can miss a state that is lower only once they have moved. For the states that count it found none more than 0.03 eV lower.", "With r²SCAN, VASP also relaxed the states that are stable or nearly so in a larger supercell, of 130 atoms whose images lie 12.4 Å apart, and corrected them likewise. That changed their energies by +0.01 eV at +1. DD-RSH-CAM wasn't run in that cell, and its energies at those charges are given the same changes. Any other charge takes the change of the nearest one that was repeated.", "Its levels in DD-RSH-CAM aren't settled, since at a charge of 0 a carrier has a wide orbital, which in so small a cell gains up to 0.4 eV too much by exchange with itself.", "Counting from the valence-band top, the study from r²SCAN's energies, in HSE06's gap of 3.3 eV, has (+1/0) shallow, under 0.01 eV from the conduction-band bottom by a hydrogen-like model.", "These further numbers aren't settled. By DD-RSH-CAM's own states, at +1 and 0, (+1/0) lies 0.02 eV below the conduction-band bottom. The energy of so spread an electron depends on the cell. At its one k-point, the perfect crystal's lowest empty level lies 0.44 eV above the conduction-band bottom, and the electron gains up to 0.36 eV by exchange with itself."]}, "run_times": ["HSE06 single point, with a search for lower states, in our DFT code (60 atoms): 207 s on 8 vCPUs (AMD EPYC).", "HSE06 relaxation, with a search for lower states, in our DFT code, 3 runs (60 atoms): 83 to 946 s each on 8 vCPUs (AMD EPYC, Intel Xeon).", "HSE06 band edges of the host in our DFT code (5 atoms): 6 s on 16 vCPUs (AMD EPYC).", "DD-RSH-CAM single point, with a search for lower states, in our DFT code (60 atoms): 386 s on 8 vCPUs (AMD EPYC).", "DD-RSH-CAM relaxation, with a search for lower states, in our DFT code, 3 runs (60 atoms): 120 to 3,484 s each on 8 vCPUs (AMD EPYC, Intel Xeon).", "DD-RSH-CAM band edges of the host in our DFT code (5 atoms): 7 s on 16 vCPUs (AMD EPYC).", "HSE06 single point of a reference in our DFT code, 2 runs (1 to 2 atoms): 20 to 37 s each on 8 vCPUs (AMD EPYC).", "r²SCAN single point, with a search for lower states, in our DFT code, 2 runs (60 atoms): 38 to 43 s each on 8 vCPUs (AMD EPYC).", "r²SCAN single point of a reference in our DFT code, 2 runs (1 to 2 atoms): 5 to 6 s each on 8 vCPUs (AMD EPYC)."]}